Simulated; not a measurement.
{"formula": "Rb2SrNpTe4", "space_group": "P2/m", "property": "electric field gradients and quadrupole couplings", "method": {"name": "r²SCAN+rVV10", "program": "dft", "known_error": "In our tests on 74 crystals, none a known magnet or with a U, 83 quadrupole couplings lay typically 10% from the measured ones, but small ones can be far off, and in four salts with nearly degenerate d orbitals Fe's Mössbauer splittings were mostly 1.6 to 3 times too large."}, "notes": ["The gradients are for atoms at rest. Vzz is the tensor's principal value of largest size. A coupling is the size of eQVzz/h, for the isotope's tabulated quadrupole moment Q (Stone, IAEA, INDC(NDS)-0833, 2021). A site's number counts its element's sites in the structure's order.", "Spin–orbit coupling is left out, which can move the gradients at and beside Np and Te. In our tests it moved some heavy elements' by next to nothing, and Bi's in Bi₂Se₃ by over half.", "The gradients are those of the magnetic state, whose order, uneven filling of the orbitals or slight distortion can give a site a gradient or an asymmetry that the structure's symmetry forbids. Where it makes a site's atoms differ, the largest is given. An NQR line leaves out the hyperfine field of that order, which would split it.", "The remaining notes are on the crystal's structure and ground state.", "A partly filled 5f shell has several states in r²SCAN, and a calculation can end in one that is up to 0.1 eV per atom above the lowest, with another gap and another ranking of the magnetic orders.", "The ground state's moments on neptunium are the spins alone, without the orbital moments that spin–orbit coupling brings. The real moments on neptunium, and their order, may be quite different, or they may vanish.", "r²SCAN+rVV10 can choose the wrong magnetic order, or give one to a crystal that really has none."], "caution": "The crystal's structure or ground state is in some doubt; see the notes after the results.", "structure": {"cell": {"a": 8.182, "b": 4.633, "c": 8.732, "beta": 107.2}, "sites": [["Rb", "1a", 0, 0, 0], ["Rb", "1e", 0.5, 0.5, 0], ["Sr", "1f", 0, 0.5, 0.5], ["Np", "1g", 0.5, 0, 0.5], ["Te", "2m", 0.2588, 0, 0.7069], ["Te", "2n", 0.2823, 0.5, 0.2983]], "relaxed_in": "r²SCAN+rVV10", "starting_structure": "a calculated one from the Alexandria database"}, "values": {"sites": {"Rb1": {"Vzz_1e21_V_per_m2": -2.35, "asymmetry": 0.56, "Vzz_axis": "at 46° to its shortest bond (to Te)", "isotope": "87Rb", "quadrupole_coupling_size_MHz": 7.58, "highest_NQR_line_MHz": 3.98}, "Rb2": {"Vzz_1e21_V_per_m2": -3.16, "asymmetry": 0.38, "Vzz_axis": "at 46° to its shortest bond (to Te)", "isotope": "87Rb", "quadrupole_coupling_size_MHz": 10.2, "highest_NQR_line_MHz": 5.22}, "Sr": {"Vzz_1e21_V_per_m2": 1.79, "asymmetry": 0.61, "isotope": "87Sr", "quadrupole_coupling_size_MHz": 13.2, "highest_NQR_line_MHz": 2.14}, "Np": {"Vzz_1e21_V_per_m2": null}, "Te1": {"Vzz_1e21_V_per_m2": 7.61, "asymmetry": 0.58}, "Te2": {"Vzz_1e21_V_per_m2": -8.44, "asymmetry": 0.08}}}, "ground_state": {"method": "r²SCAN+rVV10", "program": "dft", "energy_above_hull_meV_per_atom": 48, "magnetic_order": "antiferromagnetic"}, "notes_on_the_results": {"notes": ["In 10²¹ V/m², Vzz comes out as −14.4 (asymmetry 0.18) at Np. That isn't given as a value, since the f shell may be partly filled, and this calculation can't be relied on for which of its orbitals are filled.", "The remaining notes are on the crystal's structure and ground state.", "In r²SCAN+rVV10, a gap as narrow as this crystal's is often half the real one, or less."]}, "run_times": {"this_property": ["r²SCAN+rVV10 single point with electric field gradients (16 atoms, 70 k-points, spin-polarised): 73 s on 16 vCPUs (Intel Xeon)."]}}